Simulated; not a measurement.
{"formula": "MoCr2Ir5", "space_group": "Fmm2", "property": "relaxed structure and formation energy", "method": {"name": "r²SCAN", "program": "dft", "known_error": "On magnetic metals in our tests, it missed measured formation enthalpies by 0.08 eV per atom and volumes by 2% on average. Its competing phases and elements may have used any of our builds. Put on one zero, their energies agreed within 0.13 meV per atom in nine of ten, but about one magnetic run in fifty ended in another state."}, "notes": ["A learned potential took the relaxation's first steps, and DFT finished it. No distortion of lower symmetry was looked for, except any that an order of spins or orbitals brings, so the crystal may be unstable against one.", "The values with spin–orbit coupling rest on a further run, with no atom moved and the spins started along c. All the others leave it out.", "The hull is built from a list of measured and predicted phases of these elements, in the same method. Most of those were relaxed by a learned potential and then loosely by DFT, which in a few left the potential's cell as it was.", "In our tests the cohesive energies of 22 transition metals missed by 0.4 eV per atom on average, and a compound carries its elements' errors in proportion.", "The states at the Fermi level are averaged over about 0.1 eV.", "A label such as Ir1 counts that element's sites, in the structure's order.", "The formation energy is relative to bcc Mo, antiferromagnetic bcc Cr and fcc Ir.", "Our list of phases has no other structure of this formula, so none was compared.", "r²SCAN puts the magnetic metals Cr, Fe and Co too low in energy beside many of their compounds, so one that has been made can seem unstable, most of all where that element is among its competing phases. In our tests, the formation energies of CoSb, Co₂P, Zr₂Co, HfCo₂, FeGe, FeSi and Cr₃Si lay about 0.1 to 0.2 eV per atom above measured ones, but those of Pt's alloys with Cr or Fe (CrPt₃, FePt, FePt₃ and Fe₃Pt) lay about as far below.", "r²SCAN can give a metal moments that are too large, or that the real one lacks, and can choose the wrong order."], "values": {"formation_energy_eV_per_atom": -0.269, "energy_above_hull_meV_per_atom": 36, "cohesive_energy_eV_per_atom": 6.3, "band_gap_eV": 0.0, "states_at_fermi_level_per_eV_per_atom": 0.54, "unenhanced_sommerfeld_coefficient_mJ_per_K2_per_mol_of_atoms": 1.28, "density_g_per_cm3": 17.21, "volume_Å3_per_atom": 14.0, "magnetic_order": "antiferromagnetic", "kind_of_order_is_decided_in_this_method": true, "net_moment_μB_per_formula_unit": 0.0, "formation_energy_with_spin_orbit_eV_per_atom": -0.269, "band_gap_with_spin_orbit_eV": 0.0, "states_at_fermi_level_with_spin_orbit_per_eV_per_atom": 0.58, "dimensions_of_bonding": 3, "is_polar": true, "nearest_neighbours_Å": {"Cr–Ir": 2.63, "Mo–Ir": 2.65, "Ir–Ir": 2.67}, "neighbours": {"Mo": "10 Ir at 2.65 to 2.80 Å and 2 Cr at 2.74 Å [anticuboctahedron]", "Cr": "9 Ir at 2.63 to 2.73 Å, 2 Cr at 2.73 Å and 1 Mo at 2.74 Å [anticuboctahedron]", "Ir1": "2 Cr at 2.67 Å, 8 Ir (4 at 2.67, 2 at 2.69 and 2 at 2.76 Å) and 2 Mo at 2.73 Å [anticuboctahedron]", "Ir2": "6 Ir (2 at 2.67, 2 at 2.73 and 2 at 2.74 Å), 2 Mo at 2.68 Å and 4 Cr (2 at 2.72 and 2 at 2.73 Å) [anticuboctahedron]", "Ir3": "4 Cr (2 at 2.63 and 2 at 2.70 Å), 2 Mo at 2.65 and 2.80 Å and 6 Ir at 2.69 to 2.76 Å [anticuboctahedron]"}, "lowest_mixture_of_other_formulas": [{"formula": "CrIr", "space_group": "Pmma", "share_of_atoms": 0.5, "formation_energy_eV_per_atom": -0.249, "structure_is_by_analogy": true}, {"formula": "MoIr3", "space_group": "P6_3/mmc", "share_of_atoms": 0.5, "formation_energy_eV_per_atom": -0.36, "structure_is_from": "the Materials Project"}], "energy_above_that_mixture_meV_per_atom": 36}, "structure": {"cell": {"a": 5.458, "b": 8.704, "c": 9.434}, "sites": [["Mo", "4a", 0, 0, 0], ["Cr", "8c", 0, 0.244, 0.3317], ["Ir", "4a", 0, 0, 0.5026], ["Ir", "8b", 0.25, 0.25, 0.0815], ["Ir", "8d", 0.247, 0, 0.7581]], "relaxed_in": "r²SCAN", "before_relaxation": {"source": "a calculated one from the Alexandria database", "space_group": "Fmm2", "cell": {"a": 5.466, "b": 8.681, "c": 9.499}, "sites": [["Mo", "4a", 0, 0, 0], ["Cr", "8c", 0, 0.2448, 0.3362], ["Ir", "4a", 0, 0, 0.5019], ["Ir", "8b", 0.25, 0.25, 0.0838], ["Ir", "8d", 0.2478, 0, 0.7579]]}}, "run_times": {"relaxation_and_ground_state": ["The learned potential PET-OMat, first guess at the structure, which DFT may not use (8 atoms): 7 s on 4 vCPUs (AMD EPYC).", "r²SCAN single point, 4 runs (8 atoms): from 19 s (432 k-points, light settings) to 32 s (105 k-points, spin-polarised) on 4 vCPUs (AMD EPYC), summing to 1.8 min.", "r²SCAN single point, 11 runs (spin-polarised): from 14 s (8 atoms, 432 k-points, light settings) to 51 s (16 atoms, 256 k-points, light settings) on 16 vCPUs, summing to 5.0 min.", "r²SCAN relaxation, 4 runs (spin-polarised): from 32 s (8 atoms, 360 k-points, 8 steps) to 61 s (16 atoms, 500 k-points, 4 steps) on 16 vCPUs (AMD EPYC), summing to 2.9 min.", "r²SCAN single point with band energies (8 atoms, 864 k-points, bands at 516 k-points, spin-polarised): 63 s on 16 vCPUs (Intel Xeon).", "r²SCAN single point with density of states (8 atoms, 189 k-points, 1,512-point k-mesh for the density of states, spin-polarised): 26 s on 16 vCPUs (AMD EPYC).", "r²SCAN+SOC single point with density of states (8 atoms, 189 k-points, 1,512-point k-mesh for the density of states): 71 s on 16 vCPUs (AMD EPYC).", "Together these used 2.9 vCPU-hours."]}}